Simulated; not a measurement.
{"material": "NbB₂ on AlGaAs₂(110)", "family": "semiconductors under one contact", "design": {"semiconductor": "AlGaAs2", "face": "(110)", "contact": "NbB2"}, "name": "NbB₂ on AlGaAs₂(110)", "semiconductor": "AlGaAs2", "semiconductor_face": "(110)", "contact": "NbB2", "contact_structure": "AlB₂ type", "contact_space_group": "P6/mmm", "spin": "none, so any magnetic order is left out", "terminating_element": null, "segregated_element": null, "method": "Periodic cells of alternating semiconductor and contact, each with two interfaces and its own orientation of the contact, which takes the strain. The learned potential PET-MAD chose each cell's endings and arrangement. Our DFT code then relaxed all but the semiconductor's middle in r²SCAN (PAW, 480 eV). A barrier joins r²SCAN's Fermi level to the bulk's HSE06 band edges through the electrostatic potential in that middle, with spin–orbit coupling in the valence edge. It and the interface energy are means of the cell's two interfaces. The interface energy is against the bulk semiconductor and the strained contact, whose strain energy is the learned potential's, at the chemical potentials given, which are in the middle of any range that is left free, and against the pure element for any added atoms. That with no reservoir has each cell at the potentials that favour it least, of those that the two crystals allow with the difference between the two mixed elements held as given. A relaxation has settled once its forces are under 0.12 eV/Å and the next step promises under 0.03 eV, or once they are under 0.35 eV/Å and two steps have gained under 0.03 eV.", "check_against_measurements": {"summary": "The calculated electron barriers were compared with 84 published values, for cleanly laid metals and a few silicides on 16 semiconductors, and their difference between two semiconductors under one contact was 0.42 eV off (root mean square), or 0.38 eV without two partly finished cases. Diamond, SiC, GaN and ZnO were then set aside, as their barriers had been 0.6 to 1.2 eV off in separate checks of changing the contact, and on the other eleven it was 0.30 eV off, against 0.58 eV for predicting none, with barriers that were 0.16 eV too low on average, and nearly 0.4 eV on ZnS, ZnTe and CdTe. The difference between two contacts on one III–V crystal was worse than predicting none, and so was that between two nitrides or other such compounds on Si or Ge. On Ge, counting a later comparison, six of the seven contacts that were calculated under 0.35 eV measure 0.49 to 0.60. The ordered alloys, InAs, GaSb, AlSb, AlP, BP, BAs, BeTe, CdSe, the polar faces of CdS, compound contacts on any of these but Si and Ge, hole barriers, interface energies and the effect of changing the face are unchecked.", "properties": {"electron barrier": {"bar": "missed, with an error in a change of 0.42 eV, against a bar of 0.40 and 1.50 for predicting no change, once two partly finished cases are counted", "least_change_taken_as_resolved": "0.45 eV"}}, "failed": {"a barrier's change between two contacts on one III–V crystal": "an error in a change of 0.22 eV, against a bar of 0.40 and 0.17 for predicting no change", "a barrier's change between two nitrides or other such compounds on Si or Ge": "an error in a change of 0.36 eV, against a bar of 0.40 and 0.26 for predicting no change"}}, "notes": ["arsenic's chemical potential is against its layers as r²SCAN relaxed them, which lie much further apart than in grey arsenic", "every interface is clean and at 0 K; the search lets the outer 3 to 4 Å of each crystal mix, which for a reactive metal can take up most or all of the contact, as that may be only 11 Å thick", "the search is short and can miss the lowest arrangement, and the barriers have no image lowering or band bending", "the k-mesh is shifted to leave out the zone's centre, so states at a band's very edge aren't sampled; a negative barrier means that the Fermi level lies in the band, and its size is rough", "VASP supplied the band edges' small steps from the k-mesh to the true extrema, and the spin–orbit shift", "the two mixed elements' chemical potentials differ as the energies of formation of AlAs and GaAs do, or as nearly as the contact allows", "AlGaAs₂ is an ordered crystal, which stands for the alloy with equal parts", "a parent compound's calculated gap is 0.2 to 0.4 eV too narrow, so this crystal's is probably narrower than the real alloy's"], "caution": "Some of these results are doubtful; see the notes after them.", "electron_barrier_eV": 0.57, "hole_barrier_eV": 1.17, "hse06_band_gap_eV": 1.74, "interface_energy_J_per_m2": 1.23, "interface_energy_with_no_reservoir_J_per_m2": 2.35, "values_are": "means over the cells", "cells_without_a_result": 0, "barrier_standard_error_eV": 0.08, "barrier_standard_error_is": "from the 0.14 eV by which such a contact's cells usually scatter", "chemical_potentials_against_the_elements_eV": {"Al": -0.79, "Ga": -0.45, "As": -0.45, "Nb": -1.13, "B": -0.57}, "cells": [{"contact_face": "(10-10)", "contact_strains_percent": [-0.5, -1.5], "area_angstrom2": 91.0, "formula": "Al28As60B90Ga34Nb54", "electron_barrier_eV": 0.63, "hole_barrier_eV": 1.11, "interface_energy_J_per_m2": 1.32, "k_mesh": [4, 4, 1], "largest_force_eV_per_angstrom": 0.09, "relaxation_settled": true, "thickest_mixed_layer_angstrom": 0.0, "contact_atoms": 144, "contact_atoms_over_3.6_angstrom_from_the_semiconductors": 107, "structure_from_the_learned_potential": {"lattice_angstrom": [[8.029, 5.667, 0.0], [-8.029, 5.667, 0.0], [-1.761, 2.479, 45.86]], "species": ["Nb", "Nb", "Nb", "Nb", "Nb", "Nb", "Nb", "Nb", "Nb", "B", "B", "B", "B", "B", "B", "B", "B", "B", "B", "B", "B", "B", "B", "B", "B", "B", "B", "Nb", "Nb", "Nb", "Nb", "Nb", "Nb", "Nb", "Nb", "Nb", "Ga", "As", "As", "As", "Ga", "Ga", "Ga", "Ga", "As", "Al", "Al", "As", "Al", "As", "As", "Al", "As", "As", "As", "As", "As", "Ga", "Ga", "Ga", "Ga", "Al", "Al", "Al", "Al", "As", "As", "As", "As", "Ga", "As", "Ga", "As", "Ga", "As", "Ga", "As", "Al", "Al", "Al", "Al", "As", "As", "As", "As", "Ga", "As", "Ga", "As", "Ga", "As", "Ga", "As", "Al", "Al", "Al", "Al", "As", "As", "As", "As", "Ga", "As", "Ga", "As", "Ga", "As", "Ga", "As", "Al", "Al", "Al", "Al", "As", "As", "As", "As", "Ga", "As", "Ga", "As", "Ga", "As", "Ga", "As", "As", "As", "As", "As", "Al", "Al", "Al", "Al", "Ga", "Ga", "Ga", "Ga", "As", "As", "As", "As", "Al", "As", "As", "As", "As", "Al", "Al", "Al", "Ga", "As", "Ga", "As", "As", "Ga", "Ga", "As", "Ga", "Nb", "Nb", "Nb", "Nb", "Nb", "Nb", "Nb", "Nb", "Nb", "B", "B", "B", "B", "B", "B", "B", "B", "B", "B", "B", "B", "B", "B", "B", "B", "B", "B", "Nb", "Nb", "Nb", "Nb", "Nb", "Nb", "Nb", "Nb", "Nb", "B", "B", "B", "B", "B", "B", "B", "B", "B", "B", "B", "B", "B", "B", "B", "B", "B", "B", "Nb", "Nb", "Nb", "Nb", "Nb", "Nb", "Nb", "Nb", "Nb", "B", "B", "B", "B", "B", "B", "B", "B", "B", "B", "B", "B", "B", "B", "B", "B", "B", "B", "Nb", "Nb", "Nb", "Nb", "Nb", "Nb", "Nb", "Nb", "Nb", "B", "B", "B", "B", "B", "B", "B", "B", "B", "B", "B", "B", "B", "B", "B", "B", "B", "B"], "cartesian_positions_angstrom": [[-0.556, 8.493, -18.908], [-3.234, 6.61, -18.906], [-5.907, 4.718, -18.891], [1.226, 5.966, -18.886], [3.014, 3.459, -18.881], [3.913, 7.862, -18.876], [0.335, 1.572, -18.87], [5.685, 5.352, -18.862], [-1.439, 4.081, -18.856], [1.652, 8.164, -17.983], [-0.988, 6.29, -17.984], [-2.801, 8.809, -17.975], [3.452, 5.65, -17.96], [-5.451, 6.925, -17.958], [-0.112, 10.695, -17.95], [-3.675, 4.402, -17.946], [0.792, 3.777, -17.94], [-1.896, 1.88, -17.909], [-1.886, 7.558, -17.166], [2.558, 6.907, -17.137], [1.683, 2.512, -17.115], [-4.564, 5.667, -17.082], [0.768, 9.42, -17.068], [-0.101, 5.031, -17.062], [4.345, 4.397, -17.07], [-2.784, 3.149, -17.038], [7.03, 6.283, -17.035], [2.967, 9.082, -16.277], [-1.453, 9.698, -16.248], [-2.332, 5.446, -16.248], [0.325, 7.226, -16.231], [-6.767, 5.968, -16.218], [-4.094, 7.846, -16.206], [2.126, 4.735, -16.186], [-0.515, 2.794, -16.151], [4.744, 6.629, -16.143], [-2.935, 3.467, -14.661], [1.767, 2.42, -14.505], [-1.832, 7.603, -14.431], [2.369, 7.142, -14.398], [-0.191, 5.048, -14.437], [4.557, 4.511, -14.459], [-4.757, 5.418, -14.405], [-0.166, 10.807, -14.073], [-1.722, 1.538, -13.938], [2.1, 8.375, -12.132], [1.956, 2.939, -12.054], [-4.088, 4.36, -12.08], [-1.993, 8.396, -12.02], [4.071, 4.175, -12.034], [-0.021, 4.385, -12.022], [-2.012, 2.964, -11.929], [0.048, 9.749, -11.923], [-6.049, 7.108, -10.1], [2.053, 7.073, -10.064], [6.031, 7.092, -10.029], [-2.019, 7.047, -10.012], [4.046, 5.658, -10.04], [0.014, 11.32, -10.022], [-4.052, 5.68, -10.004], [0.017, 5.71, -9.99], [2.004, 2.824, -8.044], [2.013, 8.487, -8.04], [-2.009, 8.499, -8.027], [-2.005, 2.835, -8.017], [4.017, 4.232, -8.041], [0.006, 4.239, -8.029], [0.004, 9.901, -8.024], [-4.023, 4.236, -8.026], [-4.015, 5.667, -6.022], [2.007, 7.089, -6.022], [8.029, 5.667, -6.022], [-2.007, 7.089, -6.022], [0.0, 5.667, -6.022], [-2.007, 1.422, -6.022], [4.015, 5.667, -6.022], [2.007, 1.422, -6.022], [2.007, 8.5, -4.015], [-2.007, 8.5, -4.015], [-2.007, 2.833, -4.015], [2.007, 2.833, -4.015], [-4.015, 4.245, -4.015], [0.0, 9.911, -4.015], [0.0, 4.245, -4.015], [4.015, 4.245, -4.015], [-4.015, 5.667, -2.007], [2.007, 7.089, -2.007], [8.029, 5.667, -2.007], [-2.007, 7.089, -2.007], [0.0, 5.667, -2.007], [-2.007, 1.422, -2.007], [4.015, 5.667, -2.007], [2.007, 1.422, -2.007], [2.007, 8.5, 0.0], [-2.007, 8.5, 0.0], [-2.007, 2.833, 0.0], [2.007, 2.833, 0.0], [-4.015, 4.245, 0.0], [0.0, 9.911, 0.0], [0.0, 4.245, 0.0], [4.015, 4.245, 0.0], [-4.015, 5.667, 2.007], [2.007, 7.089, 2.007], [8.029, 5.667, 2.007], [-2.007, 7.089, 2.007], [0.0, 5.667, 2.007], [-2.007, 1.422, 2.007], [4.015, 5.667, 2.007], [2.007, 1.422, 2.007], [2.007, 8.5, 4.015], [-2.007, 8.5, 4.015], [-2.007, 2.833, 4.015], [2.007, 2.833, 4.015], [-4.015, 4.245, 4.015], [0.0, 9.911, 4.015], [0.0, 4.245, 4.015], [4.015, 4.245, 4.015], [-4.015, 5.667, 6.022], [2.007, 7.089, 6.022], [8.029, 5.667, 6.022], [-2.007, 7.089, 6.022], [0.0, 5.667, 6.022], [-2.007, 1.422, 6.022], [4.015, 5.667, 6.022], [2.007, 1.422, 6.022], [-0.002, 9.904, 8.025], [4.01, 4.236, 8.026], [0.001, 4.232, 8.034], [-4.019, 4.239, 8.043], [-2.016, 2.837, 8.021], [-2.007, 8.488, 8.031], [2.016, 2.827, 8.031], [1.996, 8.498, 8.034], [0.01, 11.373, 9.985], [3.959, 5.692, 9.992], [0.011, 5.657, 10.026], [-3.978, 5.655, 10.053], [6.006, 7.043, 9.992], [-5.986, 7.069, 10.046], [-2.0, 7.097, 10.068], [1.97, 7.113, 10.08], [-2.048, 8.693, 11.943], [0.028, 4.092, 12.004], [-0.019, 10.051, 12.012], [-3.966, 4.141, 12.024], [3.929, 4.372, 12.038], [-2.005, 2.686, 12.021], [1.936, 8.59, 12.042], [2.146, 2.687, 12.115], [-0.85, 5.43, 13.985], [-1.881, 7.544, 14.044], [3.628, 5.252, 14.381], [-5.497, 7.052, 14.37], [-1.91, 1.772, 14.394], [-3.554, 4.46, 14.456], [-0.233, 10.549, 14.448], [1.78, 7.98, 14.463], [0.928, 3.753, 14.614], [-5.89, 4.681, 16.151], [-0.501, 8.431, 16.152], [-3.246, 6.626, 16.149], [0.345, 1.518, 16.17], [3.94, 7.811, 16.184], [-1.432, 3.98, 16.19], [1.277, 5.962, 16.212], [5.7, 5.345, 16.22], [3.048, 3.391, 16.26], [-0.979, 6.246, 17.014], [-3.662, 4.364, 17.025], [-2.756, 8.784, 17.031], [0.808, 3.724, 17.041], [-0.087, 10.651, 17.039], [3.48, 5.63, 17.066], [-5.444, 6.872, 17.096], [1.703, 8.148, 17.105], [-1.876, 1.834, 17.117], [-1.87, 7.511, 17.907], [-0.09, 4.988, 17.914], [-4.558, 5.607, 17.924], [0.814, 9.41, 17.928], [1.683, 2.463, 17.937], [7.056, 6.243, 17.94], [-2.78, 3.098, 17.939], [2.598, 6.886, 17.947], [4.38, 4.367, 17.947], [-2.323, 5.308, 18.83], [-1.411, 9.711, 18.848], [3.042, 9.089, 18.855], [0.358, 7.198, 18.853], [-6.778, 5.928, 18.856], [2.144, 4.676, 18.86], [-0.531, 2.783, 18.864], [-4.095, 7.817, 18.862], [4.822, 6.566, 18.873], [-1.871, 7.508, 19.752], [-4.55, 5.616, 19.763], [0.809, 9.4, 19.767], [4.378, 4.359, 19.767], [1.695, 2.471, 19.769], [7.053, 6.246, 19.772], [2.589, 6.88, 19.773], [-0.092, 4.991, 19.754], [-2.764, 3.106, 19.77], [-2.758, 8.766, 20.664], [-5.441, 6.876, 20.666], [-0.086, 10.655, 20.67], [3.48, 5.618, 20.671], [0.804, 3.733, 20.667], [-1.87, 1.844, 20.671], [1.698, 8.14, 20.667], [-0.984, 6.248, 20.659], [-3.654, 4.363, 20.668], [3.038, 3.416, 21.566], [0.362, 1.529, 21.568], [5.715, 5.307, 21.567], [1.249, 5.937, 21.567], [-1.423, 4.05, 21.565], [3.931, 7.829, 21.57], [-0.532, 8.453, 21.564], [-3.207, 6.566, 21.563], [-5.881, 4.678, 21.568], [-2.763, 8.766, 22.467], [-5.439, 6.878, 22.47], [-0.085, 10.656, 22.471], [3.481, 5.62, 22.469], [0.803, 3.732, 22.469], [-1.871, 1.845, 22.471], [1.698, 8.14, 22.47], [-0.982, 6.248, 22.466], [-3.654, 4.362, 22.472], [4.373, 4.36, 23.363], [1.696, 2.47, 23.366], [7.051, 6.251, 23.366], [2.589, 6.88, 23.365], [-0.09, 4.99, 23.366], [-2.763, 3.104, 23.37], [0.806, 9.396, 23.366], [-1.872, 7.505, 23.364], [-4.545, 5.619, 23.37], [2.143, 4.678, 24.263], [-0.534, 2.791, 24.268], [4.824, 6.572, 24.266], [0.36, 7.194, 24.264], [-2.316, 5.306, 24.271], [3.041, 9.088, 24.27], [-1.422, 9.713, 24.262], [-4.1, 7.822, 24.265], [-6.772, 5.937, 24.267], [4.373, 4.361, 25.159], [1.696, 2.469, 25.167], [7.051, 6.254, 25.165], [2.59, 6.883, 25.166], [-0.089, 4.991, 25.172], [-2.766, 3.103, 25.179], [0.807, 9.397, 25.169], [-1.874, 7.503, 25.166], [-4.541, 5.62, 25.178], [3.478, 5.626, 26.058], [0.804, 3.731, 26.068], [-1.873, 1.846, 26.079], [1.698, 8.136, 26.069], [-0.979, 6.248, 26.075], [-3.654, 4.361, 26.092], [-0.088, 10.657, 26.061], [-2.764, 8.761, 26.057], [-5.434, 6.877, 26.075]]}, "structure_relaxed_in_r2scan": {"lattice_angstrom": [[8.029, 5.667, 0.0], [-8.029, 5.667, 0.0], [-1.75, 2.476, 45.861]], "species": ["Nb", "Nb", "Nb", "Nb", "Nb", "Nb", "Nb", "Nb", "Nb", "B", "B", "B", "B", "B", "B", "B", "B", "B", "B", "B", "B", "B", "B", "B", "B", "B", "B", "Nb", "Nb", "Nb", "Nb", "Nb", "Nb", "Nb", "Nb", "Nb", "Ga", "As", "As", "As", "Ga", "Ga", "Ga", "Ga", "As", "Al", "Al", "As", "Al", "As", "As", "Al", "As", "As", "As", "As", "As", "Ga", "Ga", "Ga", "Ga", "Al", "Al", "Al", "Al", "As", "As", "As", "As", "Ga", "As", "Ga", "As", "Ga", "As", "Ga", "As", "Al", "Al", "Al", "Al", "As", "As", "As", "As", "Ga", "As", "Ga", "As", "Ga", "As", "Ga", "As", "Al", "Al", "Al", "Al", "As", "As", "As", "As", "Ga", "As", "Ga", "As", "Ga", "As", "Ga", "As", "Al", "Al", "Al", "Al", "As", "As", "As", "As", "Ga", "As", "Ga", "As", "Ga", "As", "Ga", "As", "As", "As", "As", "As", "Al", "Al", "Al", "Al", "Ga", "Ga", "Ga", "Ga", "As", "As", "As", "As", "Al", "As", "As", "As", "As", "Al", "Al", "Al", "Ga", "As", "Ga", "As", "As", "Ga", "Ga", "As", "Ga", "Nb", "Nb", "Nb", "Nb", "Nb", "Nb", "Nb", "Nb", "Nb", "B", "B", "B", "B", "B", "B", "B", "B", "B", "B", "B", "B", "B", "B", "B", "B", "B", "B", "Nb", "Nb", "Nb", "Nb", "Nb", "Nb", "Nb", "Nb", "Nb", "B", "B", "B", "B", "B", "B", "B", "B", "B", "B", "B", "B", "B", "B", "B", "B", "B", "B", "Nb", "Nb", "Nb", "Nb", "Nb", "Nb", "Nb", "Nb", "Nb", "B", "B", "B", "B", "B", "B", "B", "B", "B", "B", "B", "B", "B", "B", "B", "B", "B", "B", "Nb", "Nb", "Nb", "Nb", "Nb", "Nb", "Nb", "Nb", "Nb", "B", "B", "B", "B", "B", "B", "B", "B", "B", "B", "B", "B", "B", "B", "B", "B", "B", "B"], "cartesian_positions_angstrom": [[-0.552, 8.498, -18.91], [-3.247, 6.61, -18.923], [-5.922, 4.722, -18.889], [1.214, 5.966, -18.91], [3.011, 3.461, -18.905], [3.902, 7.858, -18.89], [0.326, 1.568, -18.889], [5.676, 5.35, -18.86], [-1.451, 4.081, -18.878], [1.649, 8.166, -17.964], [-0.995, 6.286, -17.966], [-2.803, 8.817, -17.958], [3.435, 5.641, -17.943], [-5.453, 6.928, -17.953], [-0.118, 10.694, -17.921], [-3.679, 4.407, -17.942], [0.79, 3.783, -17.951], [-1.9, 1.882, -17.9], [-1.891, 7.558, -17.142], [2.547, 6.902, -17.112], [1.675, 2.517, -17.121], [-4.562, 5.675, -17.075], [0.76, 9.428, -17.052], [-0.111, 5.022, -17.071], [4.323, 4.391, -17.051], [-2.79, 3.162, -17.04], [7.028, 6.279, -17.026], [2.972, 9.094, -16.27], [-1.467, 9.696, -16.216], [-2.336, 5.428, -16.262], [0.332, 7.225, -16.204], [-6.764, 5.978, -16.183], [-4.11, 7.855, -16.23], [2.096, 4.717, -16.21], [-0.516, 2.784, -16.154], [4.736, 6.636, -16.158], [-2.944, 3.501, -14.615], [1.755, 2.45, -14.558], [-1.904, 7.625, -14.458], [2.39, 7.234, -14.404], [-0.241, 5.106, -14.436], [4.863, 4.84, -14.22], [-5.053, 5.195, -14.197], [-0.09, 10.72, -14.056], [-1.693, 1.546, -13.951], [2.12, 8.333, -12.113], [1.941, 2.944, -12.127], [-4.1, 4.353, -12.013], [-1.968, 8.35, -12.035], [4.092, 4.149, -12.019], [-0.028, 4.407, -12.043], [-2.007, 2.969, -11.954], [0.073, 9.704, -11.889], [-6.053, 7.14, -10.115], [2.06, 7.045, -10.034], [6.031, 7.09, -10.042], [-2.019, 7.043, -9.988], [4.058, 5.639, -10.046], [0.025, 11.325, -10.037], [-4.066, 5.71, -9.981], [0.014, 5.705, -9.989], [2.005, 2.83, -8.048], [2.017, 8.492, -8.04], [-2.001, 8.508, -8.025], [-2.004, 2.834, -8.027], [4.022, 4.237, -8.03], [0.006, 4.241, -8.023], [0.011, 9.917, -8.024], [-4.022, 4.245, -8.02], [-4.015, 5.667, -6.022], [2.007, 7.089, -6.022], [8.029, 5.667, -6.022], [-2.007, 7.089, -6.022], [0.0, 5.667, -6.022], [-2.007, 1.422, -6.022], [4.015, 5.667, -6.022], [2.007, 1.422, -6.022], [2.007, 8.5, -4.015], [-2.007, 8.5, -4.015], [-2.007, 2.833, -4.015], [2.007, 2.833, -4.015], [-4.015, 4.245, -4.015], [0.0, 9.911, -4.015], [0.0, 4.245, -4.015], [4.015, 4.245, -4.015], [-4.015, 5.667, -2.007], [2.007, 7.089, -2.007], [8.029, 5.667, -2.007], [-2.007, 7.089, -2.007], [0.0, 5.667, -2.007], [-2.007, 1.422, -2.007], [4.015, 5.667, -2.007], [2.007, 1.422, -2.007], [2.007, 8.5, 0.0], [-2.007, 8.5, 0.0], [-2.007, 2.833, 0.0], [2.007, 2.833, 0.0], [-4.015, 4.245, 0.0], [0.0, 9.911, 0.0], [0.0, 4.245, 0.0], [4.015, 4.245, 0.0], [-4.015, 5.667, 2.007], [2.007, 7.089, 2.007], [8.029, 5.667, 2.007], [-2.007, 7.089, 2.007], [0.0, 5.667, 2.007], [-2.007, 1.422, 2.007], [4.015, 5.667, 2.007], [2.007, 1.422, 2.007], [2.007, 8.5, 4.015], [-2.007, 8.5, 4.015], [-2.007, 2.833, 4.015], [2.007, 2.833, 4.015], [-4.015, 4.245, 4.015], [0.0, 9.911, 4.015], [0.0, 4.245, 4.015], [4.015, 4.245, 4.015], [-4.015, 5.667, 6.022], [2.007, 7.089, 6.022], [8.029, 5.667, 6.022], [-2.007, 7.089, 6.022], [0.0, 5.667, 6.022], [-2.007, 1.422, 6.022], [4.015, 5.667, 6.022], [2.007, 1.422, 6.022], [-0.003, 9.911, 8.016], [4.005, 4.249, 8.012], [0.001, 4.246, 8.017], [-4.019, 4.257, 8.048], [-2.015, 2.85, 8.021], [-2.015, 8.5, 8.031], [2.016, 2.831, 8.037], [1.999, 8.509, 8.035], [0.018, 11.379, 9.979], [3.957, 5.717, 9.97], [-0.02, 5.688, 10.0], [-3.988, 5.653, 10.086], [6.011, 7.043, 9.974], [-5.989, 7.083, 10.053], [-2.025, 7.117, 10.063], [1.959, 7.12, 10.065], [-2.046, 8.701, 11.954], [-0.018, 4.143, 11.928], [-0.005, 10.049, 11.998], [-3.964, 4.114, 12.045], [3.935, 4.394, 11.995], [-1.987, 2.669, 12.025], [1.939, 8.562, 12.072], [2.088, 2.783, 12.091], [-0.866, 5.402, 13.941], [-1.881, 7.536, 14.049], [3.651, 5.156, 14.346], [-5.566, 7.24, 14.319], [-1.903, 1.779, 14.424], [-3.555, 4.519, 14.449], [-0.285, 10.595, 14.414], [1.775, 7.925, 14.477], [0.971, 3.767, 14.608], [-5.891, 4.654, 16.168], [-0.498, 8.438, 16.148], [-3.24, 6.61, 16.164], [0.36, 1.506, 16.185], [3.937, 7.823, 16.204], [-1.426, 3.964, 16.182], [1.29, 5.96, 16.212], [5.695, 5.34, 16.203], [3.057, 3.39, 16.281], [-0.968, 6.236, 17.01], [-3.654, 4.354, 17.044], [-2.751, 8.78, 17.029], [0.815, 3.72, 17.044], [-0.084, 10.642, 17.045], [3.486, 5.624, 17.069], [-5.436, 6.848, 17.086], [1.711, 8.152, 17.102], [-1.868, 1.828, 17.11], [-1.861, 7.504, 17.892], [-0.088, 4.976, 17.902], [-4.554, 5.593, 17.925], [0.823, 9.411, 17.933], [1.695, 2.454, 17.935], [7.06, 6.234, 17.936], [-2.769, 3.097, 17.939], [2.603, 6.885, 17.943], [4.385, 4.363, 17.945], [-2.311, 5.298, 18.851], [-1.419, 9.707, 18.865], [3.048, 9.086, 18.888], [0.36, 7.191, 18.871], [-6.778, 5.921, 18.885], [2.143, 4.668, 18.88], [-0.518, 2.777, 18.887], [-4.091, 7.81, 18.888], [4.819, 6.561, 18.896], [-1.866, 7.502, 19.749], [-4.543, 5.612, 19.766], [0.809, 9.394, 19.767], [4.382, 4.356, 19.769], [1.7, 2.466, 19.765], [7.058, 6.242, 19.768], [2.596, 6.874, 19.772], [-0.086, 4.984, 19.755], [-2.76, 3.1, 19.77], [-2.753, 8.765, 20.657], [-5.436, 6.872, 20.662], [-0.084, 10.652, 20.667], [3.482, 5.614, 20.667], [0.811, 3.729, 20.664], [-1.866, 1.839, 20.666], [1.703, 8.137, 20.661], [-0.979, 6.242, 20.651], [-3.644, 4.361, 20.664], [3.04, 3.407, 21.581], [0.365, 1.528, 21.579], [5.717, 5.304, 21.58], [1.25, 5.932, 21.575], [-1.42, 4.043, 21.578], [3.93, 7.818, 21.585], [-0.536, 8.445, 21.576], [-3.2, 6.562, 21.576], [-5.875, 4.674, 21.579], [-2.761, 8.764, 22.47], [-5.435, 6.875, 22.475], [-0.082, 10.652, 22.472], [3.484, 5.615, 22.474], [0.81, 3.728, 22.473], [-1.865, 1.84, 22.475], [1.703, 8.137, 22.473], [-0.975, 6.245, 22.468], [-3.648, 4.36, 22.474], [4.378, 4.358, 23.37], [1.699, 2.467, 23.373], [7.057, 6.247, 23.372], [2.594, 6.878, 23.372], [-0.084, 4.986, 23.369], [-2.759, 3.1, 23.378], [0.808, 9.392, 23.371], [-1.868, 7.504, 23.37], [-4.543, 5.618, 23.375], [2.14, 4.675, 24.259], [-0.534, 2.783, 24.267], [4.832, 6.565, 24.264], [0.368, 7.19, 24.266], [-2.313, 5.298, 24.27], [3.046, 9.083, 24.268], [-1.419, 9.712, 24.261], [-4.095, 7.818, 24.269], [-6.775, 5.928, 24.272], [4.383, 4.36, 25.178], [1.699, 2.468, 25.178], [7.059, 6.251, 25.182], [2.598, 6.881, 25.18], [-0.084, 4.985, 25.181], [-2.766, 3.096, 25.197], [0.812, 9.395, 25.183], [-1.868, 7.503, 25.174], [-4.539, 5.616, 25.192], [3.482, 5.622, 26.074], [0.81, 3.729, 26.075], [-1.869, 1.842, 26.091], [1.703, 8.137, 26.078], [-0.976, 6.243, 26.074], [-3.649, 4.359, 26.098], [-0.088, 10.654, 26.074], [-2.755, 8.762, 26.069], [-5.432, 6.876, 26.085]]}}, {"contact_face": "(0001)", "contact_strains_percent": [2.8, -3.5], "area_angstrom2": 91.0, "formula": "Al28As62B88Ga32Nb55", "electron_barrier_eV": 0.46, "hole_barrier_eV": 1.28, "interface_energy_J_per_m2": 1.19, "k_mesh": [4, 2, 1], "largest_force_eV_per_angstrom": 0.054, "relaxation_settled": true, "thickest_mixed_layer_angstrom": 0.0, "contact_atoms": 143, "contact_atoms_over_3.6_angstrom_from_the_semiconductors": 117, "structure_from_the_learned_potential": {"lattice_angstrom": [[8.029, 0.0, 0.0], [0.0, 11.333, 0.0], [1.454, -5.168, 46.016]], "species": ["B", "B", "B", "B", "B", "B", "B", "B", "B", "B", "B", "B", "B", "B", "B", "B", "B", "B", "B", "B", "B", "B", "Nb", "Nb", "Nb", "Nb", "Nb", "Nb", "Nb", "Nb", "Nb", "Nb", "Nb", "As", "As", "As", "As", "As", "Ga", "Ga", "Ga", "Ga", "Al", "Al", "Al", "As", "Al", "As", "As", "As", "As", "As", "Ga", "Ga", "As", "As", "Ga", "Ga", "Al", "Al", "Al", "Al", "As", "As", "As", "As", "Ga", "As", "Ga", "As", "Ga", "As", "Ga", "As", "Al", "Al", "Al", "Al", "As", "As", "As", "As", "Ga", "As", "Ga", "As", "Ga", "As", "Ga", "As", "Al", "Al", "Al", "Al", "As", "As", "As", "As", "Ga", "As", "Ga", "As", "Ga", "As", "Ga", "As", "Al", "Al", "Al", "Al", "As", "As", "As", "As", "Ga", "As", "Ga", "As", "Ga", "As", "Ga", "As", "As", "As", "As", "As", "Al", "Al", "Al", "Al", "Ga", "Ga", "As", "As", "Ga", "Ga", "As", "As", "As", "As", "As", "Al", "As", "Al", "Al", "Al", "Ga", "Ga", "Ga", "Ga", "As", "As", "As", "As", "As", "Nb", "Nb", "Nb", "Nb", "Nb", "Nb", "Nb", "Nb", "Nb", "Nb", "Nb", "B", "B", "B", "B", "B", "B", "B", "B", "B", "B", "B", "B", "B", "B", "B", "B", "B", "B", "B", "B", "B", "B", "Nb", "Nb", "Nb", "Nb", "Nb", "Nb", "Nb", "Nb", "Nb", "Nb", "Nb", "B", "B", "B", "B", "B", "B", "B", "B", "B", "B", "B", "B", "B", "B", "B", "B", "B", "B", "B", "B", "B", "B", "Nb", "Nb", "Nb", "Nb", "Nb", "Nb", "Nb", "Nb", "Nb", "Nb", "Nb", "B", "B", "B", "B", "B", "B", "B", "B", "B", "B", "B", "B", "B", "B", "B", "B", "B", "B", "B", "B", "B", "B", "Nb", "Nb", "Nb", "Nb", "Nb", "Nb", "Nb", "Nb", "Nb", "Nb", "Nb"], "cartesian_positions_angstrom": [[1.879, 11.549, -18.04], [2.385, 9.826, -18.015], [0.172, 0.555, -17.999], [6.988, 10.497, -17.996], [5.302, 10.863, -17.991], [4.091, 9.482, -17.989], [6.021, 2.618, -17.964], [3.11, 1.62, -17.973], [4.807, 1.256, -17.964], [7.719, 2.267, -17.958], [6.28, 7.432, -17.952], [1.154, 8.435, -17.959], [4.579, 7.782, -17.948], [5.534, 4.333, -17.932], [1.649, 6.742, -17.934], [2.614, 3.317, -17.935], [7.483, 8.786, -17.947], [6.772, 5.726, -17.927], [0.922, 3.67, -17.93], [3.347, 6.398, -17.924], [3.831, 4.686, -17.919], [0.438, 5.378, -17.918], [3.555, 11.191, -16.512], [0.696, 10.209, -16.499], [2.851, 8.134, -16.426], [1.416, 1.885, -16.425], [6.491, 0.875, -16.421], [7.225, 3.958, -16.401], [5.086, 6.088, -16.395], [5.791, 9.154, -16.349], [4.335, 2.978, -16.332], [7.981, 7.093, -16.292], [2.137, 5.035, -16.29], [1.873, 11.399, -14.464], [6.218, 2.472, -14.448], [2.474, 3.059, -14.442], [6.094, 7.41, -14.316], [1.864, 7.088, -14.263], [4.219, 10.1, -14.28], [7.328, 10.473, -14.275], [8.012, 5.241, -14.203], [3.995, 5.287, -14.158], [1.887, 8.346, -12.072], [6.09, 2.981, -12.054], [2.119, 3.065, -12.013], [7.89, 9.755, -12.011], [5.981, 8.27, -11.943], [3.976, 9.631, -11.942], [0.053, 4.37, -11.928], [4.131, 4.425, -11.872], [2.008, 1.402, -10.19], [6.014, 1.413, -10.161], [8.01, 11.329, -10.111], [4.008, 11.318, -10.104], [1.995, 7.092, -9.981], [6.059, 7.039, -9.89], [0.032, 5.672, -9.886], [4.03, 5.737, -9.864], [2.009, 2.756, -8.073], [6.009, 2.783, -8.061], [2.009, 8.539, -8.006], [6.04, 8.556, -7.985], [0.013, 9.959, -8.057], [4.02, 9.942, -8.055], [3.997, 4.188, -7.999], [8.035, 4.165, -7.995], [8.029, 0.0, -6.022], [6.022, 7.089, -6.022], [8.029, 5.667, -6.022], [6.022, 1.422, -6.022], [4.015, 0.0, -6.022], [2.007, 7.089, -6.022], [4.015, 5.667, -6.022], [2.007, 1.422, -6.022], [6.022, 8.5, -4.015], [6.022, 2.833, -4.015], [2.007, 8.5, -4.015], [2.007, 2.833, -4.015], [8.029, 9.911, -4.015], [8.029, 4.245, -4.015], [4.015, 9.911, -4.015], [4.015, 4.245, -4.015], [8.029, 0.0, -2.007], [6.022, 7.089, -2.007], [8.029, 5.667, -2.007], [6.022, 1.422, -2.007], [4.015, 0.0, -2.007], [2.007, 7.089, -2.007], [4.015, 5.667, -2.007], [2.007, 1.422, -2.007], [6.022, 8.5, 0.0], [6.022, 2.833, 0.0], [2.007, 8.5, 0.0], [2.007, 2.833, 0.0], [8.029, 9.911, 0.0], [8.029, 4.245, 0.0], [4.015, 9.911, 0.0], [4.015, 4.245, 0.0], [8.029, 0.0, 2.007], [6.022, 7.089, 2.007], [8.029, 5.667, 2.007], [6.022, 1.422, 2.007], [4.015, 0.0, 2.007], [2.007, 7.089, 2.007], [4.015, 5.667, 2.007], [2.007, 1.422, 2.007], [6.022, 8.5, 4.015], [6.022, 2.833, 4.015], [2.007, 8.5, 4.015], [2.007, 2.833, 4.015], [8.029, 9.911, 4.015], [8.029, 4.245, 4.015], [4.015, 9.911, 4.015], [4.015, 4.245, 4.015], [8.029, 0.0, 6.022], [6.022, 7.089, 6.022], [8.029, 5.667, 6.022], [6.022, 1.422, 6.022], [4.015, 0.0, 6.022], [2.007, 7.089, 6.022], [4.015, 5.667, 6.022], [2.007, 1.422, 6.022], [8.032, 4.163, 7.995], [3.993, 4.186, 8.0], [4.014, 9.937, 8.051], [0.008, 9.953, 8.054], [6.034, 8.552, 7.986], [2.003, 8.535, 8.007], [6.005, 2.783, 8.059], [2.004, 2.754, 8.073], [4.02, 5.735, 9.865], [0.023, 5.667, 9.888], [6.052, 7.033, 9.891], [1.985, 7.089, 9.985], [4.0, 11.313, 10.099], [8.002, 11.32, 10.108], [6.006, 1.404, 10.154], [1.999, 1.395, 10.189], [4.12, 4.414, 11.869], [0.04, 4.361, 11.932], [3.97, 9.626, 11.94], [5.973, 8.262, 11.946], [7.88, 9.752, 12.016], [2.106, 3.057, 12.014], [6.077, 2.968, 12.049], [1.879, 8.344, 12.076], [4.0, 5.265, 14.155], [8.009, 5.228, 14.205], [7.306, 10.5, 14.271], [4.22, 10.084, 14.278], [1.858, 7.072, 14.261], [6.082, 7.401, 14.317], [2.461, 3.044, 14.441], [6.201, 2.442, 14.441], [1.873, 11.377, 14.462], [2.128, 5.019, 16.284], [7.972, 7.076, 16.288], [4.327, 2.959, 16.325], [5.781, 9.14, 16.346], [5.078, 6.073, 16.393], [7.216, 3.939, 16.397], [6.482, 0.856, 16.42], [1.407, 1.865, 16.422], [2.843, 8.118, 16.426], [0.686, 10.192, 16.495], [3.548, 11.172, 16.513], [0.43, 5.361, 17.915], [3.824, 4.669, 17.916], [3.34, 6.379, 17.922], [0.914, 3.653, 17.925], [6.765, 5.708, 17.924], [2.605, 3.299, 17.932], [7.475, 8.769, 17.946], [1.642, 6.724, 17.933], [5.527, 4.315, 17.929], [4.571, 7.765, 17.948], [6.272, 7.416, 17.951], [1.146, 8.418, 17.957], [7.711, 2.249, 17.955], [4.798, 1.238, 17.964], [3.102, 1.602, 17.972], [6.014, 2.6, 17.961], [4.083, 9.464, 17.989], [5.295, 10.846, 17.992], [6.98, 10.479, 17.995], [0.164, 0.537, 17.998], [2.377, 9.808, 18.013], [1.872, 0.197, 18.038], [5.051, 6.04, 19.609], [2.126, 5.014, 19.61], [7.238, 3.984, 19.607], [5.782, 9.119, 19.642], [2.859, 8.085, 19.629], [7.972, 7.063, 19.619], [6.499, 0.89, 19.634], [3.591, 11.192, 19.655], [0.66, 10.147, 19.651], [4.313, 2.963, 19.609], [1.395, 1.934, 19.628], [3.831, 4.671, 21.312], [0.91, 3.643, 21.315], [6.019, 2.614, 21.314], [4.561, 7.753, 21.322], [1.642, 6.725, 21.319], [6.75, 5.696, 21.314], [5.291, 10.85, 21.33], [2.372, 9.816, 21.326], [7.48, 8.783, 21.328], [3.1, 1.584, 21.321], [0.179, 0.55, 21.323], [5.534, 4.322, 21.312], [2.613, 3.293, 21.315], [7.721, 2.263, 21.318], [6.263, 7.402, 21.32], [3.345, 6.376, 21.316], [0.423, 5.348, 21.314], [6.991, 10.498, 21.329], [4.073, 9.464, 21.326], [1.154, 8.433, 21.324], [4.801, 1.233, 21.323], [1.881, 11.532, 21.324], [5.048, 6.039, 23.006], [2.127, 5.008, 23.0], [7.237, 3.978, 23.007], [5.777, 9.131, 23.008], [2.857, 8.1, 23.01], [7.967, 7.069, 23.004], [6.507, 0.89, 23.004], [3.588, 11.193, 23.011], [0.667, 10.162, 23.007], [4.318, 2.949, 23.0], [1.397, 1.919, 23.008], [3.832, 4.664, 24.687], [0.911, 3.631, 24.686], [6.02, 2.601, 24.692], [4.56, 7.765, 24.693], [1.639, 6.732, 24.691], [6.752, 5.698, 24.685], [5.292, 10.853, 24.701], [2.37, 9.825, 24.698], [7.479, 8.796, 24.699], [3.102, 1.574, 24.694], [0.18, 0.545, 24.7], [5.533, 4.313, 24.689], [2.615, 3.282, 24.689], [7.723, 2.251, 24.695], [6.262, 7.415, 24.691], [3.341, 6.38, 24.69], [0.422, 5.346, 24.685], [6.994, 10.504, 24.701], [4.073, 9.476, 24.698], [1.152, 8.445, 24.696], [4.805, 1.225, 24.697], [1.883, 11.53, 24.7], [5.052, 6.042, 26.36], [2.121, 4.996, 26.362], [7.243, 3.968, 26.373], [5.773, 9.146, 26.403], [2.856, 8.117, 26.383], [7.959, 7.073, 26.381], [6.512, 0.89, 26.404], [3.587, 11.198, 26.402], [0.669, 10.168, 26.406], [4.32, 2.935, 26.385], [1.402, 1.912, 26.394]]}, "structure_relaxed_in_r2scan": {"lattice_angstrom": [[8.029, 0.0, 0.0], [0.0, 11.333, 0.0], [1.457, -5.168, 45.985]], "species": ["B", "B", "B", "B", "B", "B", "B", "B", "B", "B", "B", "B", "B", "B", "B", "B", "B", "B", "B", "B", "B", "B", "Nb", "Nb", "Nb", "Nb", "Nb", "Nb", "Nb", "Nb", "Nb", "Nb", "Nb", "As", "As", "As", "As", "As", "Ga", "Ga", "Ga", "Ga", "Al", "Al", "Al", "As", "Al", "As", "As", "As", "As", "As", "Ga", "Ga", "As", "As", "Ga", "Ga", "Al", "Al", "Al", "Al", "As", "As", "As", "As", "Ga", "As", "Ga", "As", "Ga", "As", "Ga", "As", "Al", "Al", "Al", "Al", "As", "As", "As", "As", "Ga", "As", "Ga", "As", "Ga", "As", "Ga", "As", "Al", "Al", "Al", "Al", "As", "As", "As", "As", "Ga", "As", "Ga", "As", "Ga", "As", "Ga", "As", "Al", "Al", "Al", "Al", "As", "As", "As", "As", "Ga", "As", "Ga", "As", "Ga", "As", "Ga", "As", "As", "As", "As", "As", "Al", "Al", "Al", "Al", "Ga", "Ga", "As", "As", "Ga", "Ga", "As", "As", "As", "As", "As", "Al", "As", "Al", "Al", "Al", "Ga", "Ga", "Ga", "Ga", "As", "As", "As", "As", "As", "Nb", "Nb", "Nb", "Nb", "Nb", "Nb", "Nb", "Nb", "Nb", "Nb", "Nb", "B", "B", "B", "B", "B", "B", "B", "B", "B", "B", "B", "B", "B", "B", "B", "B", "B", "B", "B", "B", "B", "B", "Nb", "Nb", "Nb", "Nb", "Nb", "Nb", "Nb", "Nb", "Nb", "Nb", "Nb", "B", "B", "B", "B", "B", "B", "B", "B", "B", "B", "B", "B", "B", "B", "B", "B", "B", "B", "B", "B", "B", "B", "Nb", "Nb", "Nb", "Nb", "Nb", "Nb", "Nb", "Nb", "Nb", "Nb", "Nb", "B", "B", "B", "B", "B", "B", "B", "B", "B", "B", "B", "B", "B", "B", "B", "B", "B", "B", "B", "B", "B", "B", "Nb", "Nb", "Nb", "Nb", "Nb", "Nb", "Nb", "Nb", "Nb", "Nb", "Nb"], "cartesian_positions_angstrom": [[1.874, 11.539, -18.061], [2.392, 9.829, -18.024], [0.169, 0.549, -18.016], [6.986, 10.494, -18.003], [5.307, 10.855, -17.999], [4.097, 9.487, -17.999], [6.019, 2.614, -17.994], [3.112, 1.619, -18.005], [4.804, 1.25, -17.98], [7.713, 2.263, -17.979], [6.279, 7.435, -17.983], [1.151, 8.435, -17.981], [4.585, 7.788, -17.975], [5.532, 4.335, -17.944], [1.649, 6.744, -17.962], [2.611, 3.316, -17.971], [7.485, 8.787, -17.964], [6.769, 5.723, -17.946], [0.918, 3.68, -17.95], [3.345, 6.394, -17.944], [3.829, 4.684, -17.931], [0.435, 5.38, -17.925], [3.544, 11.19, -16.524], [0.696, 10.21, -16.502], [2.848, 8.117, -16.441], [1.429, 1.886, -16.463], [6.483, 0.89, -16.422], [7.212, 3.93, -16.391], [5.081, 6.107, -16.412], [5.797, 9.137, -16.344], [4.323, 2.977, -16.338], [7.97, 7.1, -16.299], [2.132, 5.033, -16.287], [1.887, 11.419, -14.455], [6.205, 2.44, -14.419], [2.407, 3.031, -14.445], [6.061, 7.407, -14.336], [1.866, 7.133, -14.288], [4.321, 10.16, -14.296], [7.286, 10.532, -14.31], [8.045, 5.223, -14.213], [4.085, 5.116, -14.209], [1.877, 8.378, -12.11], [6.101, 2.976, -12.029], [2.117, 3.055, -12.009], [7.875, 9.792, -12.038], [5.982, 8.269, -11.968], [3.979, 9.652, -11.97], [0.062, 4.377, -11.92], [4.134, 4.408, -11.872], [2.005, 1.398, -10.173], [6.011, 1.408, -10.131], [8.001, 11.318, -10.11], [4.007, 11.306, -10.119], [1.986, 7.119, -9.992], [6.058, 7.046, -9.894], [0.034, 5.682, -9.886], [4.016, 5.757, -9.883], [2.008, 2.767, -8.077], [6.007, 2.797, -8.064], [2.011, 8.544, -8.012], [6.038, 8.559, -7.994], [0.014, 9.961, -8.044], [4.02, 9.95, -8.049], [3.994, 4.209, -8.003], [8.035, 4.179, -7.986], [8.029, 0.0, -6.022], [6.022, 7.089, -6.022], [8.029, 5.667, -6.022], [6.022, 1.422, -6.022], [4.015, 0.0, -6.022], [2.007, 7.089, -6.022], [4.015, 5.667, -6.022], [2.007, 1.422, -6.022], [6.022, 8.5, -4.015], [6.022, 2.833, -4.015], [2.007, 8.5, -4.015], [2.007, 2.833, -4.015], [8.029, 9.911, -4.015], [8.029, 4.245, -4.015], [4.015, 9.911, -4.015], [4.015, 4.245, -4.015], [8.029, 0.0, -2.007], [6.022, 7.089, -2.007], [8.029, 5.667, -2.007], [6.022, 1.422, -2.007], [4.015, 0.0, -2.007], [2.007, 7.089, -2.007], [4.015, 5.667, -2.007], [2.007, 1.422, -2.007], [6.022, 8.5, 0.0], [6.022, 2.833, 0.0], [2.007, 8.5, 0.0], [2.007, 2.833, 0.0], [8.029, 9.911, 0.0], [8.029, 4.245, 0.0], [4.015, 9.911, 0.0], [4.015, 4.245, 0.0], [8.029, 0.0, 2.007], [6.022, 7.089, 2.007], [8.029, 5.667, 2.007], [6.022, 1.422, 2.007], [4.015, 0.0, 2.007], [2.007, 7.089, 2.007], [4.015, 5.667, 2.007], [2.007, 1.422, 2.007], [6.022, 8.5, 4.015], [6.022, 2.833, 4.015], [2.007, 8.5, 4.015], [2.007, 2.833, 4.015], [8.029, 9.911, 4.015], [8.029, 4.245, 4.015], [4.015, 9.911, 4.015], [4.015, 4.245, 4.015], [8.029, 0.0, 6.022], [6.022, 7.089, 6.022], [8.029, 5.667, 6.022], [6.022, 1.422, 6.022], [4.015, 0.0, 6.022], [2.007, 7.089, 6.022], [4.015, 5.667, 6.022], [2.007, 1.422, 6.022], [8.031, 4.177, 7.986], [3.99, 4.208, 8.004], [4.016, 9.95, 8.05], [0.009, 9.96, 8.045], [6.034, 8.557, 7.996], [2.007, 8.542, 8.014], [6.002, 2.795, 8.066], [2.004, 2.765, 8.08], [4.008, 5.753, 9.887], [0.025, 5.678, 9.888], [6.05, 7.042, 9.896], [1.977, 7.116, 9.994], [4.001, 11.303, 10.124], [7.994, 11.314, 10.113], [6.004, 1.406, 10.134], [1.997, 1.394, 10.178], [4.123, 4.403, 11.876], [0.05, 4.375, 11.924], [3.971, 9.643, 11.973], [5.974, 8.262, 11.973], [7.865, 9.789, 12.042], [2.105, 3.054, 12.014], [6.09, 2.97, 12.036], [1.865, 8.374, 12.11], [4.068, 5.112, 14.214], [8.026, 5.223, 14.216], [7.283, 10.538, 14.314], [4.306, 10.135, 14.304], [1.86, 7.137, 14.292], [6.054, 7.395, 14.341], [2.38, 3.031, 14.453], [6.181, 2.43, 14.424], [1.883, 11.402, 14.46], [2.134, 5.02, 16.296], [7.969, 7.08, 16.302], [4.321, 2.957, 16.346], [5.798, 9.123, 16.351], [5.079, 6.087, 16.418], [7.214, 3.91, 16.396], [6.486, 0.881, 16.429], [1.432, 1.87, 16.471], [2.85, 8.098, 16.447], [0.697, 10.195, 16.503], [3.543, 11.175, 16.532], [0.434, 5.364, 17.93], [3.828, 4.669, 17.942], [3.345, 6.377, 17.951], [0.918, 3.665, 17.955], [6.768, 5.706, 17.95], [2.611, 3.303, 17.974], [7.485, 8.772, 17.971], [1.65, 6.73, 17.97], [5.531, 4.317, 17.955], [4.584, 7.769, 17.981], [6.278, 7.417, 17.988], [1.151, 8.419, 17.984], [7.712, 2.244, 17.99], [4.804, 1.235, 17.984], [3.113, 1.603, 18.014], [6.018, 2.597, 18.002], [4.095, 9.47, 18.006], [5.306, 10.841, 18.003], [6.986, 10.479, 18.005], [0.168, 0.531, 18.022], [2.39, 9.81, 18.03], [1.872, 0.186, 18.067], [5.047, 6.02, 19.661], [2.128, 5.015, 19.658], [7.247, 3.995, 19.65], [5.784, 9.13, 19.698], [2.867, 8.095, 19.686], [7.967, 7.061, 19.667], [6.507, 0.883, 19.703], [3.596, 11.199, 19.703], [0.669, 10.146, 19.699], [4.321, 2.957, 19.665], [1.399, 1.929, 19.683], [3.834, 4.669, 21.31], [0.914, 3.641, 21.318], [6.025, 2.612, 21.322], [4.564, 7.753, 21.328], [1.646, 6.724, 21.318], [6.754, 5.697, 21.32], [5.294, 10.848, 21.341], [2.376, 9.816, 21.336], [7.485, 8.784, 21.328], [3.103, 1.581, 21.328], [0.186, 0.549, 21.331], [5.541, 4.323, 21.318], [2.617, 3.297, 21.316], [7.725, 2.264, 21.321], [6.268, 7.409, 21.326], [3.349, 6.377, 21.314], [0.427, 5.35, 21.309], [6.998, 10.502, 21.338], [4.078, 9.467, 21.333], [1.16, 8.437, 21.329], [4.807, 1.235, 21.326], [1.888, 11.536, 21.338], [5.049, 6.045, 22.988], [2.136, 5.009, 22.986], [7.239, 3.982, 22.994], [5.777, 9.131, 22.999], [2.859, 8.099, 22.991], [7.974, 7.071, 22.987], [6.515, 0.893, 23.0], [3.593, 11.201, 22.994], [0.675, 10.163, 22.998], [4.321, 2.95, 22.991], [1.397, 1.91, 22.996], [3.834, 4.666, 24.652], [0.916, 3.631, 24.658], [6.024, 2.602, 24.659], [4.562, 7.763, 24.665], [1.645, 6.73, 24.655], [6.756, 5.7, 24.652], [5.293, 10.852, 24.677], [2.373, 9.823, 24.674], [7.485, 8.793, 24.662], [3.105, 1.575, 24.67], [0.183, 0.544, 24.667], [5.537, 4.318, 24.655], [2.621, 3.286, 24.658], [7.728, 2.257, 24.662], [6.266, 7.417, 24.659], [3.348, 6.384, 24.654], [0.43, 5.352, 24.65], [6.999, 10.506, 24.674], [4.076, 9.477, 24.669], [1.155, 8.446, 24.668], [4.807, 1.227, 24.668], [1.888, 11.532, 24.683], [5.054, 6.05, 26.288], [2.126, 4.994, 26.293], [7.243, 3.971, 26.285], [5.781, 9.139, 26.332], [2.858, 8.114, 26.307], [7.971, 7.068, 26.29], [6.504, 0.876, 26.33], [3.589, 11.189, 26.334], [0.671, 10.174, 26.336], [4.327, 2.949, 26.308], [1.4, 1.912, 26.318]]}}, {"contact_face": "(0001)", "contact_strains_percent": [5.5, -2.9], "area_angstrom2": 68.3, "formula": "Al21As48B64Ga24Nb40", "electron_barrier_eV": 0.62, "hole_barrier_eV": 1.12, "interface_energy_J_per_m2": 1.18, "k_mesh": [6, 2, 1], "largest_force_eV_per_angstrom": 0.113, "relaxation_settled": true, "thickest_mixed_layer_angstrom": 0.0, "contact_atoms": 104, "contact_atoms_over_3.6_angstrom_from_the_semiconductors": 77, "structure_from_the_learned_potential": {"lattice_angstrom": [[0.0, 5.667, 0.0], [-12.044, 0.0, 0.0], [5.514, 2.811, 45.647]], "species": ["B", "B", "B", "B", "B", "B", "B", "B", "B", "B", "B", "B", "B", "B", "B", "B", "Nb", "Nb", "Nb", "Nb", "Nb", "Nb", "Nb", "Nb", "As", "As", "As", "As", "Ga", "Ga", "Ga", "Al", "As", "As", "Al", "Al", "As", "As", "As", "As", "Ga", "Ga", "Ga", "Al", "Al", "Al", "As", "As", "As", "Ga", "As", "Ga", "As", "Ga", "As", "Al", "Al", "Al", "As", "As", "As", "Ga", "As", "Ga", "As", "Ga", "As", "Al", "Al", "Al", "As", "As", "As", "Ga", "As", "Ga", "As", "Ga", "As", "Al", "Al", "Al", "As", "As", "As", "Ga", "As", "Ga", "As", "Ga", "As", "As", "As", "As", "Al", "Al", "Al", "Ga", "Ga", "Ga", "As", "As", "As", "As", "As", "As", "Al", "Al", "Al", "Ga", "Ga", "Ga", "As", "As", "As", "As", "As", "Nb", "Nb", "Nb", "Nb", "Nb", "Nb", "Nb", "Nb", "B", "B", "B", "B", "B", "B", "B", "B", "B", "B", "B", "B", "B", "B", "B", "B", "Nb", "Nb", "Nb", "Nb", "Nb", "Nb", "Nb", "Nb", "B", "B", "B", "B", "B", "B", "B", "B", "B", "B", "B", "B", "B", "B", "B", "B", "Nb", "Nb", "Nb", "Nb", "Nb", "Nb", "Nb", "Nb", "B", "B", "B", "B", "B", "B", "B", "B", "B", "B", "B", "B", "B", "B", "B", "B", "Nb", "Nb", "Nb", "Nb", "Nb", "Nb", "Nb", "Nb"], "cartesian_positions_angstrom": [[-6.018, 1.047, -17.891], [-7.529, 1.946, -17.874], [-6.018, 4.742, -17.875], [-4.508, 1.947, -17.875], [-7.526, 3.85, -17.853], [-4.511, 3.85, -17.855], [-9.034, 4.763, -17.832], [-3.002, 4.763, -17.835], [-3.002, 1.031, -17.829], [-9.034, 1.03, -17.825], [-10.537, 1.945, -17.803], [-1.499, 1.945, -17.804], [-10.538, 3.848, -17.786], [-1.499, 3.849, -17.787], [0.004, 4.768, -17.778], [0.004, 1.021, -17.779], [-7.484, 5.737, -16.378], [-4.547, 5.737, -16.379], [-6.016, 2.852, -16.326], [-8.985, 2.887, -16.259], [-3.047, 2.886, -16.259], [-1.528, 5.739, -16.228], [-10.506, 5.74, -16.226], [0.004, 2.868, -16.206], [-4.588, 1.753, -14.314], [-7.441, 1.753, -14.314], [-10.439, 1.889, -14.242], [-1.593, 1.883, -14.241], [-8.743, 4.944, -14.188], [-3.301, 4.939, -14.188], [0.0, 4.94, -14.141], [-6.016, 2.761, -12.283], [-8.077, 4.191, -11.988], [-3.952, 4.189, -11.985], [-10.08, 2.787, -11.941], [-1.95, 2.785, -11.94], [0.007, 4.238, -11.858], [-6.019, 1.432, -10.176], [-10.032, 1.381, -9.985], [-2.005, 1.38, -9.984], [-8.015, 5.672, -10.046], [-4.024, 5.672, -10.045], [0.004, 5.688, -9.911], [-6.021, 2.8, -8.079], [-10.009, 2.844, -8.01], [-2.033, 2.844, -8.01], [-4.039, 4.246, -8.043], [-8.003, 4.246, -8.043], [0.001, 4.207, -7.99], [-8.029, 0.0, -6.022], [-10.037, 1.422, -6.022], [-4.015, 0.0, -6.022], [-6.022, 1.422, -6.022], [0.0, 0.0, -6.022], [-2.007, 1.422, -6.022], [-10.037, 2.833, -4.015], [-6.022, 2.833, -4.015], [-2.007, 2.833, -4.015], [-8.029, 4.245, -4.015], [-4.015, 4.245, -4.015], [0.0, 4.245, -4.015], [-8.029, 0.0, -2.007], [-10.037, 1.422, -2.007], [-4.015, 0.0, -2.007], [-6.022, 1.422, -2.007], [0.0, 0.0, -2.007], [-2.007, 1.422, -2.007], [-10.037, 2.833, 0.0], [-6.022, 2.833, 0.0], [-2.007, 2.833, 0.0], [-8.029, 4.245, 0.0], [-4.015, 4.245, 0.0], [0.0, 4.245, 0.0], [-8.029, 0.0, 2.007], [-10.037, 1.422, 2.007], [-4.015, 0.0, 2.007], [-6.022, 1.422, 2.007], [0.0, 0.0, 2.007], [-2.007, 1.422, 2.007], [-10.037, 2.833, 4.015], [-6.022, 2.833, 4.015], [-2.007, 2.833, 4.015], [-8.029, 4.245, 4.015], [-4.015, 4.245, 4.015], [0.0, 4.245, 4.015], [-8.029, 0.0, 6.022], [-10.037, 1.422, 6.022], [-4.015, 0.0, 6.022], [-6.022, 1.422, 6.022], [0.0, 0.0, 6.022], [-2.007, 1.422, 6.022], [-8.033, 4.193, 7.975], [-3.983, 4.25, 8.046], [-0.037, 4.25, 8.046], [-10.074, 2.848, 8.006], [-5.991, 2.848, 8.006], [-2.01, 2.783, 8.105], [-8.034, 5.672, 9.886], [-3.996, 5.696, 10.039], [-0.026, 5.696, 10.04], [-10.028, 1.368, 9.964], [-6.037, 1.368, 9.963], [-2.01, 1.472, 10.245], [-8.033, 4.252, 11.867], [-4.166, 4.165, 11.94], [-11.9, 4.165, 11.94], [-6.129, 2.759, 11.92], [-9.939, 2.757, 11.921], [-2.012, 2.897, 12.396], [-11.179, 4.924, 14.148], [-4.894, 4.915, 14.151], [-8.033, 4.887, 14.171], [-9.571, 1.889, 14.262], [-6.489, 1.892, 14.263], [-0.458, 1.811, 14.322], [-3.562, 1.809, 14.323], [-2.012, 4.695, 14.451], [-6.502, 5.718, 16.246], [-9.565, 5.718, 16.246], [-8.033, 2.858, 16.256], [-2.012, 2.84, 16.311], [-11.046, 2.863, 16.301], [-5.021, 2.863, 16.304], [-3.5, 5.704, 16.34], [-0.524, 5.706, 16.34], [-8.034, 1.0, 17.815], [-8.034, 4.754, 17.812], [-6.534, 3.837, 17.829], [-9.534, 3.837, 17.829], [-9.534, 1.92, 17.842], [-6.534, 1.92, 17.843], [-11.036, 1.008, 17.852], [-5.032, 1.008, 17.853], [-11.04, 4.743, 17.853], [-5.028, 4.743, 17.854], [-0.503, 3.824, 17.865], [-3.521, 3.824, 17.867], [-0.502, 1.916, 17.878], [-3.522, 1.915, 17.88], [-2.012, 4.734, 17.884], [-2.012, 0.991, 17.888], [-6.533, 5.71, 19.497], [-5.03, 2.878, 19.507], [-9.532, 5.71, 19.496], [-8.032, 2.88, 19.492], [-0.498, 5.706, 19.518], [-11.035, 2.878, 19.506], [-3.523, 5.706, 19.519], [-2.011, 2.871, 19.518], [-5.027, 0.999, 21.174], [-3.52, 3.832, 21.177], [-8.032, 1.001, 21.168], [-6.53, 3.834, 21.171], [-11.039, 0.999, 21.173], [-9.534, 3.834, 21.17], [-2.012, 0.998, 21.179], [-0.502, 3.832, 21.176], [-5.027, 4.752, 21.174], [-3.52, 1.917, 21.176], [-8.032, 4.753, 21.167], [-6.53, 1.919, 21.17], [-11.039, 4.752, 21.173], [-9.534, 1.919, 21.169], [-2.011, 4.751, 21.176], [-0.502, 1.918, 21.175], [-6.528, 5.71, 22.836], [-5.026, 2.877, 22.837], [-9.531, 5.711, 22.833], [-8.029, 2.877, 22.835], [-0.502, 5.71, 22.831], [-11.037, 2.877, 22.828], [-3.521, 5.71, 22.835], [-2.013, 2.876, 22.829], [-5.026, 1.0, 24.503], [-3.522, 3.833, 24.497], [-8.028, 1.001, 24.503], [-6.527, 3.834, 24.507], [-11.038, 1.0, 24.488], [-9.531, 3.834, 24.496], [-2.014, 1.0, 24.489], [-0.504, 3.833, 24.485], [-5.025, 4.752, 24.506], [-3.522, 1.919, 24.497], [-8.028, 4.752, 24.505], [-6.527, 1.919, 24.508], [-11.038, 4.752, 24.49], [-9.531, 1.919, 24.497], [-2.014, 4.752, 24.491], [-0.504, 1.92, 24.486], [-6.525, 5.712, 26.189], [-5.027, 2.876, 26.178], [-9.526, 5.714, 26.165], [-8.024, 2.876, 26.178], [-0.503, 5.712, 26.138], [-11.035, 2.877, 26.143], [-3.524, 5.713, 26.166], [-2.015, 2.877, 26.144]]}, "structure_relaxed_in_r2scan": {"lattice_angstrom": [[0.0, 5.667, 0.0], [-12.044, 0.0, 0.0], [5.511, 2.762, 45.564]], "species": ["B", "B", "B", "B", "B", "B", "B", "B", "B", "B", "B", "B", "B", "B", "B", "B", "Nb", "Nb", "Nb", "Nb", "Nb", "Nb", "Nb", "Nb", "As", "As", "As", "As", "Ga", "Ga", "Ga", "Al", "As", "As", "Al", "Al", "As", "As", "As", "As", "Ga", "Ga", "Ga", "Al", "Al", "Al", "As", "As", "As", "Ga", "As", "Ga", "As", "Ga", "As", "Al", "Al", "Al", "As", "As", "As", "Ga", "As", "Ga", "As", "Ga", "As", "Al", "Al", "Al", "As", "As", "As", "Ga", "As", "Ga", "As", "Ga", "As", "Al", "Al", "Al", "As", "As", "As", "Ga", "As", "Ga", "As", "Ga", "As", "As", "As", "As", "Al", "Al", "Al", "Ga", "Ga", "Ga", "As", "As", "As", "As", "As", "As", "Al", "Al", "Al", "Ga", "Ga", "Ga", "As", "As", "As", "As", "As", "Nb", "Nb", "Nb", "Nb", "Nb", "Nb", "Nb", "Nb", "B", "B", "B", "B", "B", "B", "B", "B", "B", "B", "B", "B", "B", "B", "B", "B", "Nb", "Nb", "Nb", "Nb", "Nb", "Nb", "Nb", "Nb", "B", "B", "B", "B", "B", "B", "B", "B", "B", "B", "B", "B", "B", "B", "B", "B", "Nb", "Nb", "Nb", "Nb", "Nb", "Nb", "Nb", "Nb", "B", "B", "B", "B", "B", "B", "B", "B", "B", "B", "B", "B", "B", "B", "B", "B", "Nb", "Nb", "Nb", "Nb", "Nb", "Nb", "Nb", "Nb"], "cartesian_positions_angstrom": [[-6.016, 1.136, -17.878], [-7.528, 1.993, -17.874], [-6.016, 4.788, -17.848], [-4.504, 1.993, -17.875], [-7.524, 3.916, -17.826], [-4.508, 3.917, -17.827], [-9.03, 4.804, -17.81], [-3.003, 4.804, -17.809], [-3.0, 1.101, -17.829], [-9.032, 1.103, -17.83], [-10.536, 1.979, -17.812], [-1.496, 1.977, -17.815], [-10.534, 3.918, -17.761], [-1.499, 3.92, -17.761], [0.006, 4.81, -17.771], [0.005, 1.092, -17.782], [-7.494, 5.814, -16.39], [-4.538, 5.807, -16.386], [-6.014, 2.922, -16.306], [-9.001, 2.911, -16.246], [-3.034, 2.905, -16.245], [-1.522, 5.803, -16.253], [-10.51, 5.801, -16.252], [0.006, 2.911, -16.212], [-4.592, 1.741, -14.302], [-7.446, 1.744, -14.303], [-10.482, 1.877, -14.271], [-1.549, 1.873, -14.269], [-8.441, 4.735, -14.234], [-3.613, 4.723, -14.23], [0.009, 4.924, -14.189], [-6.022, 2.696, -12.299], [-8.052, 4.139, -11.941], [-3.99, 4.133, -11.938], [-10.093, 2.786, -11.958], [-1.947, 2.784, -11.958], [0.001, 4.248, -11.873], [-6.022, 1.416, -10.148], [-10.037, 1.374, -9.988], [-2.004, 1.373, -9.987], [-8.016, 5.666, -10.032], [-4.026, 5.667, -10.033], [0.002, 5.68, -9.917], [-6.022, 2.803, -8.077], [-10.015, 2.836, -8.019], [-2.027, 2.837, -8.019], [-4.033, 4.243, -8.03], [-8.01, 4.243, -8.029], [0.001, 4.21, -7.986], [-8.029, 0.0, -6.022], [-10.037, 1.422, -6.022], [-4.015, 0.0, -6.022], [-6.022, 1.422, -6.022], [0.0, 0.0, -6.022], [-2.007, 1.422, -6.022], [-10.037, 2.833, -4.015], [-6.022, 2.833, -4.015], [-2.007, 2.833, -4.015], [-8.029, 4.245, -4.015], [-4.015, 4.245, -4.015], [0.0, 4.245, -4.015], [-8.029, 0.0, -2.007], [-10.037, 1.422, -2.007], [-4.015, 0.0, -2.007], [-6.022, 1.422, -2.007], [0.0, 0.0, -2.007], [-2.007, 1.422, -2.007], [-10.037, 2.833, 0.0], [-6.022, 2.833, 0.0], [-2.007, 2.833, 0.0], [-8.029, 4.245, 0.0], [-4.015, 4.245, 0.0], [0.0, 4.245, 0.0], [-8.029, 0.0, 2.007], [-10.037, 1.422, 2.007], [-4.015, 0.0, 2.007], [-6.022, 1.422, 2.007], [0.0, 0.0, 2.007], [-2.007, 1.422, 2.007], [-10.037, 2.833, 4.015], [-6.022, 2.833, 4.015], [-2.007, 2.833, 4.015], [-8.029, 4.245, 4.015], [-4.015, 4.245, 4.015], [0.0, 4.245, 4.015], [-8.029, 0.0, 6.022], [-10.037, 1.422, 6.022], [-4.015, 0.0, 6.022], [-6.022, 1.422, 6.022], [0.0, 0.0, 6.022], [-2.007, 1.422, 6.022], [-8.031, 4.191, 7.968], [-3.983, 4.251, 8.049], [-0.033, 4.252, 8.049], [-10.07, 2.842, 8.019], [-5.991, 2.843, 8.019], [-2.008, 2.781, 8.119], [-8.031, 5.647, 9.9], [-3.994, 5.684, 10.062], [-0.025, 5.683, 10.062], [-10.024, 1.351, 9.967], [-6.039, 1.352, 9.967], [-2.01, 1.471, 10.263], [-8.033, 4.226, 11.876], [-4.158, 4.15, 11.97], [-11.906, 4.15, 11.971], [-6.126, 2.734, 11.941], [-9.938, 2.732, 11.942], [-2.01, 2.9, 12.457], [-11.181, 4.871, 14.198], [-4.888, 4.874, 14.195], [-8.036, 4.827, 14.212], [-9.582, 1.897, 14.312], [-6.476, 1.902, 14.314], [-0.471, 1.803, 14.367], [-3.549, 1.802, 14.368], [-2.01, 4.722, 14.47], [-6.512, 5.747, 16.26], [-9.552, 5.745, 16.259], [-8.031, 2.861, 16.26], [-2.01, 2.874, 16.315], [-11.042, 2.859, 16.319], [-5.02, 2.86, 16.323], [-3.496, 5.722, 16.36], [-0.526, 5.722, 16.359], [-8.032, 1.04, 17.818], [-8.032, 4.757, 17.801], [-6.534, 3.864, 17.806], [-9.529, 3.864, 17.806], [-9.531, 1.922, 17.852], [-6.532, 1.922, 17.855], [-11.033, 1.051, 17.852], [-5.031, 1.049, 17.853], [-11.036, 4.741, 17.847], [-5.028, 4.743, 17.846], [-0.503, 3.844, 17.856], [-3.517, 3.846, 17.855], [-0.501, 1.927, 17.887], [-3.519, 1.925, 17.889], [-2.01, 4.746, 17.914], [-2.01, 1.019, 17.88], [-6.531, 5.721, 19.505], [-5.032, 2.9, 19.538], [-9.534, 5.722, 19.502], [-8.03, 2.904, 19.526], [-0.496, 5.722, 19.528], [-11.03, 2.898, 19.537], [-3.525, 5.721, 19.53], [-2.012, 2.882, 19.54], [-5.027, 1.029, 21.155], [-3.52, 3.851, 21.154], [-8.03, 1.031, 21.15], [-6.53, 3.849, 21.154], [-11.036, 1.026, 21.15], [-9.532, 3.851, 21.151], [-2.012, 1.021, 21.155], [-0.502, 3.85, 21.148], [-5.025, 4.758, 21.138], [-3.521, 1.932, 21.148], [-8.031, 4.758, 21.132], [-6.53, 1.935, 21.145], [-11.038, 4.76, 21.135], [-9.531, 1.933, 21.14], [-2.011, 4.756, 21.151], [-0.502, 1.931, 21.144], [-6.528, 5.716, 22.775], [-5.023, 2.89, 22.823], [-9.533, 5.716, 22.77], [-8.029, 2.893, 22.83], [-0.504, 5.72, 22.769], [-11.041, 2.892, 22.8], [-3.518, 5.718, 22.779], [-2.013, 2.886, 22.804], [-5.025, 1.011, 24.448], [-3.521, 3.864, 24.441], [-8.029, 1.012, 24.447], [-6.527, 3.864, 24.455], [-11.04, 1.016, 24.434], [-9.532, 3.865, 24.44], [-2.012, 1.016, 24.44], [-0.505, 3.864, 24.425], [-5.026, 4.765, 24.453], [-3.52, 1.917, 24.444], [-8.028, 4.768, 24.452], [-6.526, 1.918, 24.457], [-11.04, 4.765, 24.438], [-9.534, 1.918, 24.445], [-2.013, 4.763, 24.443], [-0.504, 1.914, 24.431], [-6.526, 5.732, 26.096], [-5.027, 2.876, 26.085], [-9.533, 5.733, 26.07], [-8.028, 2.882, 26.08], [-0.504, 5.728, 26.057], [-11.039, 2.894, 26.047], [-3.522, 5.736, 26.074], [-2.013, 2.894, 26.044]]}}], "notes_on_the_results": {"notes": ["in cell 3 the two interfaces together are rich in the semiconductor's anions, as the search could choose among a face's endings and add atoms; a real contact with fewer to draw on could have another barrier", "the search could add or remove atoms at the chemical potentials given, as if from a reservoir, and the interface energy includes what that gained; had the two crystals been their only source, with pure elements left over or the alloy's proportions shifted, the same cells would give 2.35 J/m², or less if those elements reacted in turn"]}, "run_times": ["structure search with the learned potential PET-MAD, 7 runs (176 to 266 atoms): 642 to 1,185 s each on 16 vCPUs (AMD EPYC, Intel Xeon).", "r²SCAN relaxation in our DFT code, 2 runs (265 to 266 atoms): 288 to 1,112 s each on 60 vCPUs (Intel Xeon).", "r²SCAN single point in our DFT code (266 atoms): 2,834 s on 60 vCPUs (Intel Xeon).", "r²SCAN single point in our DFT code (265 atoms): 186 s on 60 vCPUs (Intel Xeon).", "r²SCAN relaxation in our DFT code (197 atoms): 371 s on 16 vCPUs (Intel Xeon).", "r²SCAN single point in our DFT code (197 atoms): 545 s on 16 vCPUs (Intel Xeon)."]}